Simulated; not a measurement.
{"formula": "AlSbO4", "space_group": "I4_1md", "property": "dielectric response", "method": {"name": "r²SCAN perturbation theory, at 0 K", "program": "dft", "known_error": "In our tests against measurements, in r²SCAN, electronic permittivities of main-group and closed-shell compounds were typically 4% too high (65 crystals), and static ones under 20 were 4% off (85, mostly measured at room temperature)."}, "notes": ["The indices and the reflectance, at normal incidence, hold well below the gap and above the vibrations, and the polarisability is by Clausius and Mossotti's relation. A single permittivity is a mean over directions, and the single index and the reflectance follow from the mean electronic permittivity. The principal indices are listed lowest first, and the birefringence is their spread.", "Tensors have x along a and y in the plane of a and b, and a Born tensor is that of the atom at its site's listed position, with a row for each direction of the field. An element's sites are numbered in the structure's order.", "The listed frequencies are harmonic, at Γ and transverse, with each degenerate set given once. Stability away from Γ wasn't calculated.", "The static permittivity is for a cell that keeps its shape, so it leaves out any part from a piezoelectric strain.", "The values leave out spin–orbit coupling.", "The remaining notes are on the crystal's structure and ground state.", "The gap in r²SCAN is typically 20 to 30% too narrow, by our tests."], "values": {"static_permittivity": 10.4, "electronic_permittivity": 3.67, "ionic_permittivity": 6.77, "refractive_index": 1.91, "principal_refractive_indices": [1.895, 1.895, 1.953], "birefringence": 0.058, "reflectance_below_the_gap": 0.099, "electronic_polarisability_Å3_per_formula_unit": 6.89, "static_permittivity_tensor": [[11.2, 0, 0], [0, 11.2, 0], [0, 0, 8.86]], "electronic_permittivity_tensor": [[3.59, 0, 0], [0, 3.59, 0], [0, 0, 3.82]], "born_charges_e": [{"site": "Al", "mean": 3.21, "tensor": [[3.41, 0, 0], [0, 2.58, 0], [0, 0, 3.64]]}, {"site": "Sb", "mean": 4.78, "tensor": [[5.24, 0, 0], [0, 4.53, 0], [0, 0, 4.58]]}, {"site": "O1", "mean": -2.14, "tensor": [[-1.36, 0, 0], [0, -2.89, -0.14], [0, -0.14, -2.16]]}, {"site": "O2", "mean": -1.86, "tensor": [[-1.35, 0, 0], [0, -2.28, 0.07], [0, 0.04, -1.94]]}], "infrared_active_frequencies_cm-1": [169, 270, 312, 361, 408, 461, 490, 526, 541, 592, 618, 677, 692, 777], "permittivity_that_each_adds": [0.33, 0.33, 1.26, 1.9, 0.3, 0.13, 0.0, 1.49, 0.04, 0.15, 0.26, 0.57, 0.0, 0.01], "other_optical_frequencies_cm-1": [159, 209, 309, 309, 449, 499, 567, 619, 754, 828], "highest_polar_longitudinal_frequency_cm-1": 830}, "measured": ["Measured on AlSbO4 (P42/mnm): static permittivity 6.3 (ceramic, at 4 GHz)."], "structure": {"cell": {"a": 6.418, "c": 5.952}, "sites": [["Al", "4a", 0, 0, 0], ["Sb", "4a", 0, 0, 0.4858], ["O", "8b", 0, 0.1903, 0.75], ["O", "8b", 0, 0.1986, 0.2375]], "relaxed_in": "r²SCAN", "starting_structure": "a calculated one from the Open Quantum Materials Database"}, "ground_state": {"method": "r²SCAN", "program": "dft", "energy_above_hull_meV_per_atom": 0, "magnetic_order": "none"}, "notes_on_the_results": {"notes": ["Of the 6.77 that the ions add to the mean permittivity, 1.90 comes from the vibration at 361 cm⁻¹ (kinetic energy 51% Al and 47% O), 1.49 from that at 526 cm⁻¹ (59% O and 37% Al) and 1.26 from that at 312 cm⁻¹ (82% O and 16% Sb). The lowest vibration that adds 0.1 or more is at 169 cm⁻¹ (45% Sb, 39% O and 17% Al), and adds 0.33. The polar vibrations' mean frequency, weighted by what each adds and taken over inverse squares, is 354 cm⁻¹.", "The lowest optical vibration's kinetic energy is 100% O, and the highest one's 100% O."]}, "run_times": {"this_property": ["r²SCAN DFPT Γ-point phonons, permittivity and Born charges with their ground state (12 atoms, 5×5×5 k-mesh, further k-points of its own for the field's response): 29 s on 16 vCPUs (AMD EPYC)."]}}